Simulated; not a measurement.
{"series": "A metal's adatom takes a ligand from the terrace and desorbs (the metal and its face: Ta on Ta(110); the element that it takes: Br; its other ligands, which are O atoms: 0; the atoms of that element on the cell's terrace: 4)", "what_changes": "the atoms of that element that it already has", "about": "These values are gathered from the members' own records, and the series may have further members that aren't given here. A pair of members is compared in the methods that have both. The methods disagree on it if two put it in opposite orders, each by more than any stated margin, and it's otherwise too close to tell if one is within that margin. Signs are counted likewise. A percentage is null where the mean size is within the margin. Agreement between methods doesn't show that they're right.", "quantities": [{"quantity": "the barrier to the ligand's uptake, from the lowest earlier minimum, in eV"}, {"quantity": "the reaction energy of the ligand's uptake, to the lowest adsorbed product found, in eV", "methods_and_checks": ["Plane-wave PAW DFT on slabs in the DFT code, with no zero-point terms. A learned potential proposed the structures, r²SCAN+rVV10 converged them, and any other method is a single point on those. This sort of step hasn't been checked against measurements. In a related check of 14 measured bonds of H, O, Cl and I atoms to metals, r²SCAN+rVV10 overbound by a mean 12% (28% in the four with a halogen), where RPBE erred by 5%. RPBE has no dispersion term, so can put a state that dispersion binds, as it does a large adsorbed molecule, far too high. The methods' agreement is therefore also counted without it."]}, {"quantity": "the desorption energy of the lowest adsorbed product found, in eV", "methods_and_checks": ["Plane-wave PAW DFT on slabs in the DFT code, with no zero-point terms. A learned potential proposed the structures, r²SCAN+rVV10 converged them, and any other method is a single point on those. This sort of step hasn't been checked against measurements. In a related check of 14 measured bonds of H, O, Cl and I atoms to metals, r²SCAN+rVV10 overbound by a mean 12% (28% in the four with a halogen), where RPBE erred by 5%. RPBE has no dispersion term, so can put a state that dispersion binds, as it does a large adsorbed molecule, far too high. The methods' agreement is therefore also counted without it."]}, {"quantity": "the reaction energy, to the product in the gas, in eV", "methods_and_checks": ["Plane-wave PAW DFT on slabs in the DFT code, with no zero-point terms. A learned potential proposed the structures, r²SCAN+rVV10 converged them, and any other method is a single point on those. This sort of step hasn't been checked against measurements. In a related check of 14 measured bonds of H, O, Cl and I atoms to metals, r²SCAN+rVV10 overbound by a mean 12% (28% in the four with a halogen), where RPBE erred by 5%. RPBE has no dispersion term, so can put a state that dispersion binds, as it does a large adsorbed molecule, far too high. The methods' agreement is therefore also counted without it."], "agreement": {"margin": 0.03, "all methods but RPBE": {"on_each_pair's_order": {"agree": 4, "disagree": 1, "too_close_to_tell": 1}}, "all methods": {"on_each_pair's_order": {"agree": 3, "disagree": 2, "too_close_to_tell": 1}}, "rev-vdW-DF2 against r²SCAN+rVV10": {"on_each_pair's_order": {"agree": 4, "disagree": 1, "too_close_to_tell": 1}, "mean_difference": -0.458, "mean_absolute_difference_as_percent_of_the_mean_size": 7.6}, "RPBE against r²SCAN+rVV10": {"on_each_pair's_order": {"agree": 3, "disagree": 2, "too_close_to_tell": 1}, "mean_difference": -2.6, "mean_absolute_difference_as_percent_of_the_mean_size": 42.9}}}]}